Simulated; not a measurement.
{"formula": "CeCu5Au", "space_group": "Pnma", "property": "a calculation that gave no result", "of": {"calculation": "a Mössbauer calculation", "settings": {"element": "Au"}}, "method": {"name": "a Mössbauer calculation, for the crystal as relaxed in r²SCAN", "program": "dft"}, "notes": ["The remaining notes are on the crystal's structure and ground state.", "r²SCAN leaves the 4f electron of trivalent Ce at the Fermi level, which can make an insulator a metal. A partly filled 4f shell has several states in r²SCAN, and a calculation can end in one that is up to 0.1 eV per atom above the lowest.", "r²SCAN can give a metal moments that are too large, or that the real one lacks, and can choose the wrong order."], "structure": {"cell": {"a": 8.202, "b": 5.019, "c": 10.337}, "sites": [["Ce", "4c", 0.2393, 0.25, 0.0641], ["Cu", "4c", 0.0881, 0.25, 0.5158], ["Cu", "4c", 0.185, 0.25, 0.7462], ["Cu", "4c", 0.4452, 0.25, 0.6083], ["Cu", "8d", 0.0655, 0.0003, 0.3131], ["Au", "4c", 0.3587, 0.25, 0.3631]], "relaxed_in": "r²SCAN", "starting_structure": "a measured one from the Crystallography Open Database"}, "ground_state": {"method": "r²SCAN", "program": "dft", "energy_above_hull_meV_per_atom": 0, "magnetic_order": "antiferromagnetic"}, "notes_on_the_results": {"notes": ["It was stopped before it finished."]}, "run_times": {"this_calculation": ["r²SCAN single point with electric field gradients, with its SCF unconverged, 2 runs (56 atoms, spin-polarised, 800 eV cutoff): 3.3 h (128 k-points) and 3.4 h (60 k-points) on 32 vCPUs (Intel Xeon).", "r²SCAN single point with electric field gradients, out of memory (56 atoms, 128 k-points, spin-polarised, 800 eV cutoff): 9 s on 16 vCPUs (Intel Xeon).", "r²SCAN single point with electric field gradients, out of memory (56 atoms, 128 k-points, spin-polarised, 800 eV cutoff): 3 s on 32 vCPUs (Intel Xeon).", "Together these used 216 vCPU-hours."]}}